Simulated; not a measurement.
{"formula": "ZrNiGa", "space_group": "P-62m", "property": "vacancy", "of": {"defect": "Ni vacancy", "site": ["Ni", "1a", 0, 0, 0], "charge": 0}, "method": {"name": "r²SCAN supercell, relaxed in a fixed cell", "program": "dft", "known_error": "In 25 pure metals the vacancy's energy was 0.3 eV from the measured one on average and up to 1.1 eV off; no alloy or metallic compound was checked, and of magnetic compounds only two oxides, whose O vacancies were 0.3 and 0.9 eV too high."}, "notes": ["It is in a supercell of 54 atoms that repeats every 9.7 Å.", "In the compound the chemical potential of Ni is at most its element's, and wherever it is lower, the vacancy costs less by as much.", "An element's sites are numbered in the order in which the structure lists them."], "values": {"formation_energy_with_its_atom_put_in_its_element_eV": 1.62, "the_same_with_no_atom_moved_eV": 1.84, "element_as": "ferromagnetic fcc Ni (space group Fm-3m)", "change_of_net_moment_muB": 0.0}, "structure": {"cell": {"a": 6.851, "c": 3.441}, "sites": [["Zr", "3f", 0.4032, 0, 0], ["Ni", "1a", 0, 0, 0], ["Ni", "2d", "1/3", "2/3", 0.5], ["Ga", "3g", 0.7415, 0, 0.5]], "relaxed_in": "r²SCAN", "starting_structure": "a calculated one from the Materials Project"}, "ground_state": {"method": "r²SCAN", "program": "dft", "energy_above_hull_meV_per_atom": 0, "magnetic_order": "none"}, "notes_on_the_results": {"notes": ["Of the sites that DFT relaxed, the cheapest is Ni1.", "Relaxing moves the nearest atoms: 6 Ga by 0.10 Å inwards on average; 3 Zr by 0.12 Å outwards.", "A learned potential (PET-OMat) gave DFT its first guesses. It finds the crystal itself ready to distort, which may be its own error, so it didn't look for other minima, and one may be lower. Also relaxed: Ni2, 0.21 eV higher (its largest move is Ni's 0.15 Å). That comparison is only on the relaxation's coarser k-points."]}, "run_times": {"this_property": ["The learned potential PET-OMat, relaxations of a supercell with a vacancy (53 atoms, 2 defect positions): 28 s on 16 vCPUs (AMD EPYC).", "r²SCAN relaxation in a fixed cell, 3 runs (3×3×3 k-mesh): from 29 s (53 atoms, 4 steps) to 38 s (53 atoms, 6 steps) on 16 vCPUs (AMD EPYC), summing to 96 s.", "r²SCAN single point, 8 runs: from 24 s (53 atoms, 3×3×3 k-mesh) to 86 s (53 atoms, 3×3×3 k-mesh, spin-polarised) on 16 vCPUs (AMD EPYC), summing to 7.6 min.", "r²SCAN single point (9 atoms, 162 k-points): 16 s on 4 vCPUs (AMD EPYC).", "Together these used 2.6 vCPU-hours.", "Its runs, timed or not, include those on the perfect crystal, but not any shared ones behind its element's energy."]}}